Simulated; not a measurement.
{"formula": "NaGaSn2Cl6", "space_group": "R3", "property": "effective masses", "method": {"name": "r²SCAN+rVV10 without spin–orbit coupling or phonons, as the bare bands' conductivity masses, averaged over each edge's carriers at 300 K", "program": "The DFT code and BoltzTraP2 26.3.1", "known_error": "In our tests against HSE06 with spin–orbit coupling, r²SCAN's mean masses were 8% off for the electrons of 12 semiconductors and 13% off for the holes of nine, which were mostly too light."}, "notes": ["A carrier's mass is the harmonic mean over directions.", "The distance to the next band is the least at one k-point, among the states within 0.1 eV of the edge.", "Spin–orbit coupling on its heavy atoms can change the masses markedly.", "Coordinates of k are in the reciprocal axes of the conventional cell.", "The remaining notes are on the crystal's structure and ground state.", "The gap of a halide in r²SCAN+rVV10 is typically 25 to 35% too narrow, by our tests."], "caution": "Some of these results are doubtful; see the notes after them.", "structure": {"cell": {"a": 7.69, "c": 16.56}, "sites": [["Na", "3a", 0, 0, 0], ["Ga", "3a", 0, 0, 0.4807], ["Sn", "3a", 0, 0, 0.2224], ["Sn", "3a", 0, 0, 0.7089], ["Cl", "9b", 0.0375, 0.2849, 0.609], ["Cl", "9b", 0.0802, 0.6809, 0.7892]], "relaxed_in": "r²SCAN+rVV10", "starting_structure": "a calculated one from the Alexandria database"}, "values": {"electron_mass_mₑ": 1.5, "electron_masses_by_direction_mₑ": {"in the ab plane": 1.4, "along c": 1.8}, "electron_density_of_states_mass_mₑ": 4.6, "effective_density_of_conduction_states_at_300_K_per_cm3": 2.5e+20, "conduction_bottom_at": "near k = (0.18, 0.44, 0.74)", "distance_to_the_next_conduction_band_eV": 0.25, "hole_mass_mₑ": 2.2, "hole_masses_by_direction_mₑ": {"in the ab plane": 1.5, "along c": 46}, "hole_density_of_states_mass_mₑ": 3.1, "effective_density_of_valence_states_at_300_K_per_cm3": 1.4e+20, "valence_top_at": "Γ", "distance_to_the_next_valence_band_eV": 0.15}, "ground_state": {"method": "r²SCAN+rVV10", "program": "dft", "energy_above_hull_meV_per_atom": 107, "magnetic_order": "none"}, "notes_on_the_results": {"notes": ["With spin–orbit coupling the valence top is at a point near k = (0.01, 0, 0.18), so the holes' masses may differ from these.", "The remaining notes are on the crystal's structure and ground state.", "The crystal's relaxation moved far from the starting structure."]}, "run_times": {"this_property": ["r²SCAN+rVV10 single point with band energies, 2 runs (10 atoms, 50 k-points): 12 s (bands at 1 k-point) and 29 s (bands at 40 k-points) on 4 vCPUs (Intel Xeon).", "r²SCAN+rVV10 single point with band energies, 4 runs (10 atoms, 50 k-points): from 26 s (bands at 283 k-points) to 56 s (bands at 320 k-points) on 16 vCPUs (Intel Xeon), summing to 2.6 min.", "BoltzTraP2, band interpolation and Boltzmann transport (10 atoms, 4 bands, 546 irreducible k-points): 4 s on 4 vCPUs (AMD EPYC).", "Together these used 44 vCPU-minutes."]}}